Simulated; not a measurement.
{"material": "amorphous Ba₂Ta₂O₇ on Si", "family": "amorphous insulators on silicon, germanium and other cubic channels", "design": {"channel": "Si", "host": "Ta", "guest": "Ba", "share": 0.5, "nitrogen": 0}, "what": "one periodic stack of amorphous Ba₂Ta₂O₇ and Si(001), with two interfaces", "formula": "Ba18Ta18O79Si88", "method": "A stack is periodic, with two abrupt interfaces on Si(001), and has no native oxide, interlayer, hydrogen or fixed charge. The insulator has just enough extra anions to take the electrons of the faces' cut bonds. The insulator was melted and quenched between the faces by the learned potential PET-MAD, with every mass set to 25 u, under restraints that keep the channel whole, its back bonds free of anions, the anions apart and the film unpolarised. Then r²SCAN relaxed it for up to about eight steps at one k-point, with the channel's inner planes held, and lined up the two sides by the potentials at their atoms. The insulator's edges are medians over 6 cells of the glass alone, which PET-MAD quenched and r²SCAN relaxed. They are from PBE0 with 1/ε∞ of exact exchange, in one snapshot of PET-MAD's zero-point and 300 K vibrations. The channel's edges are HSE06's at r²SCAN's lattice, with the valence edge raised as spin–orbit coupling raises r²SCAN's. The code is our DFT code, but for the channel's lattice and spin–orbit shift and the glass's ε∞, which are VASP's.", "check_against_measurements": {"summary": "This method failed its check, against internal photoemission from one group on 12 channels and photoemission from seven groups on silicon. Between channels, a change in the insulator's conduction edge over the channel's valence edge was 0.68 eV off (root mean square), where 0.5 was allowed and predicting no change gives 0.70. A change of insulator was 0.69 eV off for electrons, against 0.64, and 0.87 for holes, against 0.92. Without silica, both were about twice as far off as predicting no change. Against internal photoemission, the conduction edges of insulators other than silica lay 0.5 eV too low on silicon, on average, and 0.5 eV too high on germanium. Barriers for holes were 0.7 eV too high on average, and Al₂O₃'s and HfO₂'s on silicon 0.9 to 2.3 eV too high. Nine of the alloy channels weren't compared, SiGe among them. The channel's gap, which the barrier for electrons subtracts, is unchecked, as are the density, the permittivity and the bonds.", "properties": {}}, "caveats": ["The potential feels no long-range field, and it sets where the ions near the interface end up, and so the interface's dipole. Melting eight pairs again in r²SCAN moved their mean barriers by up to 0.7 eV, and the standard errors leave that out.", "A stack has a gap if r²SCAN gives it over 0.3 eV at its one k-point. The others are averaged in, and the mean is unsound if they are the majority.", "By our own rule, a cell is partly crystallised if its cations' strongest Bragg peak is over half a perfect crystal's. Glassy ones have 0.15 to 0.4 of it, and some lie between.", "The hybrid's gaps of these glasses can miss those of real films by about 2 eV either way. Silica's is 9.9 eV against a measured 8.9 (Afanas'ev and Stesmans, 2000)."], "against_photoemission": "This very pair wasn't compared. In the check's Ta₂O₅ on Si, the barrier for holes is 0.53 eV above one group's measured value. This design may miss by another amount.", "this_stack": {"electron_barrier_ev": 1.177, "hole_barrier_ev": 3.922, "r2scan_gap_at_one_k_point_ev": 1.131}, "mean_of_all_stacks": {"electron_barrier_ev": 1.312, "hole_barrier_ev": 3.787, "percent_with_a_gap": 100.0}, "partly_crystallised": false, "strongest_bragg_peak_of_the_cations": 0.338, "mean_atom_of_the_channel_faces": {"bonds_to_insulator_anions": 2.062, "bonds_to_insulator_cations": 0.0, "bonds_along_the_face": 0.0, "share_with_under_four_bonds": 0.0}, "largest_force_left_ev_angstrom": 0.21, "quench_ps": 13.8, "structure_from_learned_potential": {"lattice_angstrom": [[10.88, 0.0, 0.0], [0.0, 10.88, 0.0], [0.0, 0.0, 34.695]], "sites_fractional": [["Si", 0.9809, 0.9792, 0.3928], ["Si", 0.2765, 0.2826, 0.3946], ["Si", 0.0227, 0.5287, 0.3972], ["Si", 0.2508, 0.7216, 0.3957], ["Si", 0.5241, 0.0134, 0.384], ["Si", 0.7238, 0.2254, 0.3969], ["Si", 0.4865, 0.4907, 0.3869], ["Si", 0.7604, 0.7825, 0.3935], ["Si", 0.1245, 0.3819, 0.3559], ["Si", 0.3744, 0.1328, 0.3531], ["Si", 0.132, 0.871, 0.357], ["Si", 0.3739, 0.6243, 0.3491], ["Si", 0.6293, 0.3702, 0.3537], ["Si", 0.8724, 0.1256, 0.3554], ["Si", 0.6356, 0.8788, 0.3474], ["Si", 0.8749, 0.6294, 0.3573], ["Si", 0.0004, 0.252, 0.3162], ["Si", 0.2496, 0.0004, 0.3155], ["Si", 0.0019, 0.7508, 0.3156], ["Si", 0.2464, 0.4982, 0.3127], ["Si", 0.5017, 0.2521, 0.3132], ["Si", 0.7581, 0.007, 0.3115], ["Si", 0.5016, 0.7517, 0.3126], ["Si", 0.7534, 0.5015, 0.3158], ["Si", 0.125, 0.125, 0.2744], ["Si", 0.375, 0.375, 0.2744], ["Si", 0.125, 0.625, 0.2744], ["Si", 0.375, 0.875, 0.2744], ["Si", 0.625, 0.125, 0.2744], ["Si", 0.875, 0.375, 0.2744], ["Si", 0.625, 0.625, 0.2744], ["Si", 0.875, 0.875, 0.2744], ["Si", 0.0, 0.0, 0.2352], ["Si", 0.25, 0.25, 0.2352], ["Si", 0.0, 0.5, 0.2352], ["Si", 0.25, 0.75, 0.2352], ["Si", 0.5, 0.0, 0.2352], ["Si", 0.75, 0.25, 0.2352], ["Si", 0.5, 0.5, 0.2352], ["Si", 0.75, 0.75, 0.2352], ["Si", 0.125, 0.375, 0.196], ["Si", 0.375, 0.125, 0.196], ["Si", 0.125, 0.875, 0.196], ["Si", 0.375, 0.625, 0.196], ["Si", 0.625, 0.375, 0.196], ["Si", 0.875, 0.125, 0.196], ["Si", 0.625, 0.875, 0.196], ["Si", 0.875, 0.625, 0.196], ["Si", 0.0, 0.25, 0.1568], ["Si", 0.25, 0.0, 0.1568], ["Si", 0.0, 0.75, 0.1568], ["Si", 0.25, 0.5, 0.1568], ["Si", 0.5, 0.25, 0.1568], ["Si", 0.75, 0.0, 0.1568], ["Si", 0.5, 0.75, 0.1568], ["Si", 0.75, 0.5, 0.1568], ["Si", 0.125, 0.125, 0.1176], ["Si", 0.375, 0.375, 0.1176], ["Si", 0.125, 0.625, 0.1176], ["Si", 0.375, 0.875, 0.1176], ["Si", 0.625, 0.125, 0.1176], ["Si", 0.875, 0.375, 0.1176], ["Si", 0.625, 0.625, 0.1176], ["Si", 0.875, 0.875, 0.1176], ["Si", 0.9959, 0.0023, 0.0819], ["Si", 0.2473, 0.2508, 0.0777], ["Si", 0.9968, 0.5006, 0.0757], ["Si", 0.2522, 0.7462, 0.079], ["Si", 0.4992, 0.0009, 0.0769], ["Si", 0.7441, 0.256, 0.076], ["Si", 0.5007, 0.4995, 0.0783], ["Si", 0.7487, 0.7496, 0.0771], ["Si", 0.1236, 0.3738, 0.0362], ["Si", 0.3694, 0.1239, 0.0377], ["Si", 0.1129, 0.8708, 0.0453], ["Si", 0.3856, 0.6313, 0.0404], ["Si", 0.6147, 0.3784, 0.0337], ["Si", 0.8736, 0.1202, 0.042], ["Si", 0.621, 0.8727, 0.0373], ["Si", 0.8666, 0.6221, 0.0347], ["Si", 0.0181, 0.2113, 0.0019], ["Si", 0.2184, 0.0037, 0.0061], ["Si", 0.9763, 0.7781, 0.0016], ["Si", 0.2739, 0.4926, 0.0024], ["Si", 0.4616, 0.2686, 0.995], ["Si", 0.771, 0.9827, 0.0006], ["Si", 0.5309, 0.7598, 0.9839], ["Si", 0.7163, 0.527, 0.9919], ["O", 0.0997, 0.7655, 0.6675], ["Ta", 0.3896, 0.1745, 0.7016], ["Ba", 0.0127, 0.2477, 0.4651], ["O", 0.5641, 0.8785, 0.9569], ["Ta", 0.1087, 0.6067, 0.6503], ["O", 0.9798, 0.0571, 0.6869], ["O", 0.4899, 0.2091, 0.9536], ["O", 0.9623, 0.4768, 0.4356], ["O", 0.6038, 0.7875, 0.794], ["O", 0.0445, 0.6158, 0.8771], ["O", 0.8348, 0.9432, 0.5621], ["O", 0.7953, 0.9231, 0.7439], ["O", 0.0528, 0.027, 0.6018], ["O", 0.2172, 0.2759, 0.8038], ["O", 0.2525, 0.9168, 0.9681], ["Ta", 0.526, 0.3063, 0.5432], ["O", 0.0537, 0.7501, 0.9617], ["O", 0.3332, 0.7374, 0.4358], ["Ta", 0.5102, 0.7708, 0.4547], ["O", 0.943, 0.2426, 0.9622], ["O", 0.1272, 0.1126, 0.9872], ["O", 0.8927, 0.2162, 0.7582], ["O", 0.5147, 0.6532, 0.4919], ["Ta", 0.1966, 0.6366, 0.8534], ["Ba", 0.9236, 0.8259, 0.8887], ["O", 0.2581, 0.07, 0.6956], ["O", 0.0351, 0.0285, 0.4324], ["Ta", 0.7823, 0.2986, 0.6002], ["Ba", 0.729, 0.5035, 0.4679], ["Ba", 0.2353, 0.4431, 0.7452], ["O", 0.039, 0.4779, 0.6828], ["O", 0.2885, 0.9162, 0.7724], ["Ba", 0.8989, 0.8695, 0.6416], ["O", 0.7164, 0.4355, 0.6301], ["O", 0.2721, 0.5853, 0.6607], ["Ta", 0.1441, 0.9193, 0.7986], ["O", 0.6142, 0.1195, 0.4053], ["Ba", 0.6037, 0.9311, 0.56], ["O", 0.6232, 0.6412, 0.9792], ["Ta", 0.0633, 0.5699, 0.5392], ["O", 0.652, 0.07, 0.7975], ["Ba", 0.5668, 0.3769, 0.904], ["O", 0.5122, 0.2113, 0.6601], ["O", 0.2886, 0.5141, 0.8815], ["O", 0.9145, 0.6191, 0.5195], ["Ba", 0.3139, 0.8355, 0.7017], ["O", 0.0269, 0.9996, 0.7667], ["Ta", 0.626, 0.0731, 0.6666], ["O", 0.507, 0.1372, 0.5418], ["Ta", 0.6017, 0.9917, 0.9152], ["O", 0.8728, 0.8776, 0.9863], ["O", 0.2376, 0.2413, 0.4373], ["Ta", 0.7228, 0.9189, 0.7933], ["O", 0.2261, 0.768, 0.899], ["O", 0.4937, 0.3488, 0.4932], ["O", 0.397, 0.6423, 0.7483], ["O", 0.1327, 0.2967, 0.8813], ["Ba", 0.4288, 0.112, 0.4677], ["O", 0.4038, 0.719, 0.9607], ["O", 0.3812, 0.3913, 0.4032], ["O", 0.392, 0.2766, 0.864], ["Ta", 0.8573, 0.474, 0.6664], ["Ba", 0.3169, 0.51, 0.4767], ["O", 0.8592, 0.3074, 0.8886], ["Ba", 0.986, 0.1883, 0.8293], ["O", 0.8581, 0.9154, 0.8234], ["O", 0.4179, 0.3825, 0.5753], ["O", 0.4384, 0.232, 0.7496], ["O", 0.74, 0.0558, 0.9601], ["Ba", 0.1179, 0.2022, 0.6497], ["O", 0.7687, 0.4638, 0.7104], ["Ta", 0.8985, 0.0681, 0.7323], ["O", 0.6758, 0.1514, 0.8986], ["Ba", 0.263, 0.1082, 0.9136], ["O", 0.7719, 0.2783, 0.437], ["O", 0.0861, 0.5827, 0.5958], ["O", 0.3045, 0.3155, 0.6838], ["O", 0.693, 0.889, 0.8869], ["Ta", 0.8397, 0.1736, 0.92], ["Ba", 0.0002, 0.4624, 0.93], ["O", 0.1101, 0.4235, 0.5178], ["O", 0.1707, 0.0216, 0.8397], ["O", 0.365, 0.3848, 0.9844], ["Ba", 0.4139, 0.0921, 0.8141], ["O", 0.4683, 0.9283, 0.4177], ["Ba", 0.4608, 0.4481, 0.6433], ["O", 0.8898, 0.6302, 0.6489], ["O", 0.5166, 0.897, 0.4903], ["O", 0.457, 0.0078, 0.8886], ["O", 0.6534, 0.9329, 0.638], ["O", 0.683, 0.7616, 0.434], ["Ta", 0.2505, 0.3626, 0.8494], ["O", 0.9164, 0.3269, 0.6358], ["O", 0.9429, 0.0651, 0.8975], ["O", 0.8778, 0.8708, 0.4065], ["Ta", 0.2355, 0.7448, 0.9503], ["O", 0.5466, 0.5089, 0.8046], ["O", 0.538, 0.5679, 0.4227], ["Ta", 0.9578, 0.0599, 0.5598], ["O", 0.7625, 0.4642, 0.9529], ["O", 0.1119, 0.7644, 0.8186], ["Ba", 0.6672, 0.3215, 0.761], ["O", 0.3616, 0.701, 0.831], ["O", 0.1894, 0.5096, 0.8156], ["Ba", 0.021, 0.8294, 0.4781], ["O", 0.7444, 0.1209, 0.7019], ["O", 0.7025, 0.163, 0.6171], ["O", 0.8999, 0.2259, 0.5635], ["O", 0.6907, 0.3573, 0.5551], ["O", 0.5004, 0.0146, 0.6994], ["O", 0.1368, 0.6274, 0.41], ["Ta", 0.4786, 0.6593, 0.7947], ["O", 0.1679, 0.6773, 0.5153], ["O", 0.0406, 0.0392, 0.5144], ["O", 0.2104, 0.5706, 0.9666]]}, "structure_after_r2scan": {"lattice_angstrom": [[10.88, 0.0, 0.0], [0.0, 10.88, 0.0], [0.0, 0.0, 34.695]], "sites_fractional": [["Si", 0.981, 0.9785, 0.3934], ["Si", 0.2756, 0.2851, 0.3929], ["Si", 0.0223, 0.5299, 0.3957], ["Si", 0.2489, 0.7212, 0.3941], ["Si", 0.5248, 0.0146, 0.3862], ["Si", 0.7237, 0.2248, 0.3961], ["Si", 0.4848, 0.4921, 0.3849], ["Si", 0.7604, 0.7821, 0.3934], ["Si", 0.1233, 0.382, 0.3548], ["Si", 0.3751, 0.1317, 0.3542], ["Si", 0.1316, 0.8727, 0.3572], ["Si", 0.3725, 0.6258, 0.3477], ["Si", 0.6287, 0.3695, 0.3536], ["Si", 0.8729, 0.1245, 0.3556], ["Si", 0.633, 0.8799, 0.3483], ["Si", 0.8734, 0.6303, 0.3568], ["Si", 0.9997, 0.2509, 0.3156], ["Si", 0.2504, 0.0009, 0.3155], ["Si", 0.0019, 0.7517, 0.3155], ["Si", 0.2458, 0.498, 0.3119], ["Si", 0.5009, 0.2509, 0.3133], ["Si", 0.7573, 0.0058, 0.3118], ["Si", 0.5021, 0.7526, 0.3123], ["Si", 0.7528, 0.5009, 0.3154], ["Si", 0.125, 0.125, 0.2744], ["Si", 0.375, 0.375, 0.2744], ["Si", 0.125, 0.625, 0.2744], ["Si", 0.375, 0.875, 0.2744], ["Si", 0.625, 0.125, 0.2744], ["Si", 0.875, 0.375, 0.2744], ["Si", 0.625, 0.625, 0.2744], ["Si", 0.875, 0.875, 0.2744], ["Si", 0.0, 0.0, 0.2352], ["Si", 0.25, 0.25, 0.2352], ["Si", 0.0, 0.5, 0.2352], ["Si", 0.25, 0.75, 0.2352], ["Si", 0.5, 0.0, 0.2352], ["Si", 0.75, 0.25, 0.2352], ["Si", 0.5, 0.5, 0.2352], ["Si", 0.75, 0.75, 0.2352], ["Si", 0.125, 0.375, 0.196], ["Si", 0.375, 0.125, 0.196], ["Si", 0.125, 0.875, 0.196], ["Si", 0.375, 0.625, 0.196], ["Si", 0.625, 0.375, 0.196], ["Si", 0.875, 0.125, 0.196], ["Si", 0.625, 0.875, 0.196], ["Si", 0.875, 0.625, 0.196], ["Si", 0.0, 0.25, 0.1568], ["Si", 0.25, 0.0, 0.1568], ["Si", 0.0, 0.75, 0.1568], ["Si", 0.25, 0.5, 0.1568], ["Si", 0.5, 0.25, 0.1568], ["Si", 0.75, 0.0, 0.1568], ["Si", 0.5, 0.75, 0.1568], ["Si", 0.75, 0.5, 0.1568], ["Si", 0.125, 0.125, 0.1176], ["Si", 0.375, 0.375, 0.1176], ["Si", 0.125, 0.625, 0.1176], ["Si", 0.375, 0.875, 0.1176], ["Si", 0.625, 0.125, 0.1176], ["Si", 0.875, 0.375, 0.1176], ["Si", 0.625, 0.625, 0.1176], ["Si", 0.875, 0.875, 0.1176], ["Si", 0.9968, 0.0015, 0.0819], ["Si", 0.2484, 0.2508, 0.0782], ["Si", 0.9989, 0.5002, 0.0763], ["Si", 0.2555, 0.7424, 0.0795], ["Si", 0.5022, 0.9979, 0.0763], ["Si", 0.7466, 0.2542, 0.0766], ["Si", 0.5006, 0.4994, 0.0789], ["Si", 0.7488, 0.7504, 0.0759], ["Si", 0.129, 0.3784, 0.0366], ["Si", 0.3725, 0.124, 0.0388], ["Si", 0.1184, 0.8703, 0.0463], ["Si", 0.3952, 0.6376, 0.04], ["Si", 0.6195, 0.3787, 0.0354], ["Si", 0.8777, 0.1225, 0.0415], ["Si", 0.6271, 0.8769, 0.0338], ["Si", 0.8736, 0.6239, 0.0349], ["Si", 0.0258, 0.2161, 0.0039], ["Si", 0.2209, 0.006, 0.0075], ["Si", 0.9867, 0.779, 0.0017], ["Si", 0.2845, 0.4965, 0.0042], ["Si", 0.4673, 0.2704, 0.9978], ["Si", 0.7832, 0.9845, 0.999], ["Si", 0.5603, 0.7631, 0.9794], ["Si", 0.7266, 0.5213, 0.994], ["O", 0.1043, 0.7608, 0.6661], ["Ta", 0.4033, 0.1778, 0.6972], ["Ba", 0.006, 0.2549, 0.4618], ["O", 0.6169, 0.8555, 0.945], ["Ta", 0.1178, 0.6046, 0.6465], ["O", 0.9749, 0.0423, 0.6862], ["O", 0.4972, 0.2118, 0.9561], ["O", 0.9631, 0.4813, 0.4351], ["O", 0.6306, 0.7943, 0.7996], ["O", 0.0614, 0.6164, 0.8781], ["O", 0.8809, 0.94, 0.5482], ["O", 0.8005, 0.9316, 0.7549], ["O", 0.0589, 0.0526, 0.6013], ["O", 0.2518, 0.2809, 0.8051], ["O", 0.2578, 0.923, 0.9686], ["Ta", 0.5117, 0.2846, 0.538], ["O", 0.0676, 0.7496, 0.9622], ["O", 0.3319, 0.7356, 0.4344], ["Ta", 0.5083, 0.7593, 0.4529], ["O", 0.9543, 0.2511, 0.9634], ["O", 0.1311, 0.1151, 0.9882], ["O", 0.8938, 0.2123, 0.7567], ["O", 0.5081, 0.6398, 0.4899], ["Ta", 0.2117, 0.6402, 0.8536], ["Ba", 0.9624, 0.8386, 0.8909], ["O", 0.264, 0.0817, 0.694], ["O", 0.0321, 0.0261, 0.4341], ["Ta", 0.7865, 0.2986, 0.5862], ["Ba", 0.7303, 0.5021, 0.4647], ["Ba", 0.3028, 0.4441, 0.751], ["O", 0.035, 0.4707, 0.6724], ["O", 0.2887, 0.9269, 0.7754], ["Ba", 0.9174, 0.8758, 0.635], ["O", 0.7227, 0.442, 0.614], ["O", 0.2804, 0.5815, 0.6565], ["Ta", 0.1427, 0.9291, 0.8012], ["O", 0.6181, 0.1182, 0.4062], ["Ba", 0.6326, 0.9275, 0.5509], ["O", 0.6344, 0.6317, 0.977], ["Ta", 0.0561, 0.567, 0.5371], ["O", 0.6755, 0.0808, 0.8071], ["Ba", 0.5746, 0.3847, 0.9121], ["O", 0.5275, 0.2218, 0.6569], ["O", 0.3117, 0.5195, 0.8816], ["O", 0.9004, 0.6068, 0.5212], ["Ba", 0.3062, 0.8495, 0.7027], ["O", 0.0442, 0.0095, 0.7631], ["Ta", 0.6378, 0.0764, 0.6597], ["O", 0.4994, 0.1158, 0.5407], ["Ta", 0.6312, 0.9902, 0.9092], ["O", 0.8852, 0.8789, 0.9849], ["O", 0.2296, 0.2468, 0.4355], ["Ta", 0.7473, 0.9309, 0.8094], ["O", 0.2402, 0.7695, 0.9], ["O", 0.4522, 0.3174, 0.4903], ["O", 0.415, 0.6822, 0.7458], ["O", 0.1518, 0.3014, 0.8829], ["Ba", 0.3699, 0.0789, 0.4705], ["O", 0.4242, 0.7402, 0.9596], ["O", 0.3781, 0.3958, 0.4022], ["O", 0.4099, 0.2785, 0.8679], ["Ta", 0.8562, 0.4765, 0.6524], ["Ba", 0.3048, 0.503, 0.4725], ["O", 0.8763, 0.3166, 0.8884], ["Ba", 0.9986, 0.1994, 0.8302], ["O", 0.914, 0.9379, 0.8243], ["O", 0.4176, 0.3619, 0.5741], ["O", 0.4578, 0.2267, 0.7457], ["O", 0.7532, 0.0546, 0.9574], ["Ba", 0.1065, 0.2154, 0.6561], ["O", 0.7631, 0.4495, 0.6951], ["Ta", 0.8998, 0.0588, 0.7336], ["O", 0.6898, 0.1587, 0.8987], ["Ba", 0.2882, 0.1212, 0.9186], ["O", 0.7739, 0.2813, 0.4357], ["O", 0.0955, 0.5916, 0.5923], ["O", 0.3202, 0.324, 0.6836], ["O", 0.7158, 0.9093, 0.8695], ["Ta", 0.8546, 0.1861, 0.9209], ["Ba", 0.0129, 0.4717, 0.9334], ["O", 0.1054, 0.4203, 0.5168], ["O", 0.179, 0.0319, 0.8412], ["O", 0.3722, 0.3861, 0.9855], ["Ba", 0.4229, 0.097, 0.8142], ["O", 0.4688, 0.9278, 0.4196], ["Ba", 0.4729, 0.4493, 0.6373], ["O", 0.8867, 0.6377, 0.6414], ["O", 0.5129, 0.8806, 0.4908], ["O", 0.4778, 0.0094, 0.8904], ["O", 0.6767, 0.9388, 0.6309], ["O", 0.6859, 0.7578, 0.4347], ["Ta", 0.2716, 0.3674, 0.8521], ["O", 0.9246, 0.3383, 0.6192], ["O", 0.9567, 0.0766, 0.8987], ["O", 0.8771, 0.8706, 0.4073], ["Ta", 0.253, 0.7494, 0.9515], ["O", 0.5403, 0.5138, 0.7922], ["O", 0.5375, 0.5734, 0.42], ["Ta", 0.9911, 0.069, 0.5534], ["O", 0.7751, 0.4527, 0.9557], ["O", 0.1281, 0.7703, 0.8217], ["Ba", 0.6847, 0.3221, 0.7534], ["O", 0.3784, 0.7021, 0.8292], ["O", 0.2014, 0.5107, 0.8169], ["Ba", 0.0004, 0.8343, 0.4797], ["O", 0.7438, 0.1114, 0.6997], ["O", 0.7137, 0.1703, 0.6107], ["O", 0.9015, 0.2204, 0.5492], ["O", 0.6802, 0.3404, 0.5426], ["O", 0.5015, 0.014, 0.6878], ["O", 0.1372, 0.6263, 0.4088], ["Ta", 0.4971, 0.6776, 0.7921], ["O", 0.1508, 0.6768, 0.5109], ["O", 0.101, 0.0491, 0.5143], ["O", 0.2316, 0.5757, 0.9662]]}, "definitions": "The barrier for holes is the channel's valence edge less the insulator's, and that for electrons is the insulator's conduction edge less the channel's. By our own rule, the glass's valence edge passes over one filled level for every 20 anions, which in oxides usually puts it 0.2 to 0.7 eV under the highest, and with nitrogen can put it further. Its conduction edge passes over up to as many empty levels that are spread over fewer than ten atoms.", "run_times": ["r²SCAN and HSE06 on the channel's crystal in our DFT code (8 atoms): 26 s on 16 vCPUs (Intel Xeon).", "melt, quench and vibrations of the glass with PET-MAD, 6 runs (99 atoms): 1,516 to 2,154 s each on 4 vCPUs (AMD EPYC).", "r²SCAN relaxation of the glass in our DFT code, 6 runs (99 atoms): 281 to 821 s each on 16 vCPUs (AMD EPYC, Intel Xeon).", "levels of the glass in our DFT code, once with HSE06 and twice with dielectric-dependent PBE0, 6 runs (99 atoms): 267 to 786 s each on 16 vCPUs (AMD EPYC, Intel Xeon).", "melt and quench of the insulator on the channel with PET-MAD, 10 runs (203 atoms): 536 to 1,494 s each on 16 vCPUs (AMD EPYC, Intel Xeon).", "r²SCAN relaxation of the stack in our DFT code, 10 runs (203 atoms): 139 to 433 s each on 16 vCPUs (AMD EPYC, Intel Xeon)."]}